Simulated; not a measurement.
{"formula": "CdGeP2", "space_group": "I-42d", "property": "the gap and the moments in a hybrid functional", "method": {"name": "a hybrid functional, starting from the crystal as relaxed in r²SCAN", "program": "dft", "settings": {"hybrid": "r2SCAN0"}, "run_in": "r²SCAN0", "as_run": ["The DFT code calculated the crystal as relaxed in r²SCAN, with no atom moved, in r²SCAN0, which has 25% exact exchange at every range, with the rest of exchange and correlation from r²SCAN."], "in_general": "Bands and any moments are made self-consistent in the hybrid from the ground state's magnetic order, with atoms held and without spin–orbit coupling. The less a crystal screens, the more exact exchange it needs. In our tests against 125 nonmagnetic solids' measured gaps, HSE06 was mostly nearer where PBE0 gave under 5 eV, which averaged 0.5 too wide. PBE0 was nearer above. Beyond 6.5 eV both fell short. The DFT code gives the levels and the moments, and our own scripts find the band edges among them."}, "notes": ["The DFT code calculated the crystal as relaxed in r²SCAN, with no atom moved, in r²SCAN0, which has 25% exact exchange at every range, with the rest of exchange and correlation from r²SCAN."], "structure": {"cell": {"a": 5.76, "c": 10.828}, "sites": [["Cd", "4a", 0, 0, 0], ["Ge", "4b", 0, 0, 0.5], ["P", "8d", 0.2834, 0.25, 0.125]], "relaxed_in": "r²SCAN", "starting_structure": "a measured one from the Crystallography Open Database"}, "values": {"band_gap_by_r²SCAN0_in_eV": 2.52}, "notes_on_the_results": {"notes": ["Band gap (r²SCAN0): 2.52 eV, direct, at Γ. r²SCAN's own gap is 1.25 eV, and direct."]}, "run_times": {"this_calculation": ["r²SCAN0 single point with band energies (8 atoms, 75 k-points, bands at 3 k-points): 65 s on 16 vCPUs (AMD EPYC)."]}}